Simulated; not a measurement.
{"formula": "Sr2Au4ZnSi3", "space_group": "P-4m2", "property": "optical response and colour of a metal", "method": {"name": "r²SCAN", "program": "dft", "known_error": "In our tests on 21 metals, its reflectance near 633 nm missed the measured one by 4 percentage points in the median, but by 19 to 28 in copper, TiN and AuAl₂, and in an earlier test by 38 in VN."}, "notes": ["The spectrum is that of independent particles, without local fields or spin–orbit coupling. The free electrons' damping isn't calculated, but taken as 0.1 eV. The transitions between bands are smeared by 0.1 eV, and their lifetimes, which would smooth peaks and dips, are left out.", "A reflectance is a flat surface's at normal incidence, and the colour is that of its mirror reflection in daylight. They and ε are means over polarisations. The film is free-standing and has that mean ε, and the sunlight is AM1.5G. The sphere is far smaller than the wavelength, and a value for a range is a mean over photon energy. The dip is the lowest clear local minimum from 390 to 750 nm, and its place is only rough.", "r²SCAN puts the filled d bands of Au too high, so any transitions from them begin too low, in a true metal by some tenths of an eV.", "The lowest plasmon is taken as the first energy at which ε₁ rises through zero with an ε₂ under 2, or under 5 if that zero is sharp. The strongest peak of energy loss can lie far higher. Over 8 eV ε₁ often grazes zero, so the plasmon can be many eV wide, and another zero could have counted. Its energy hasn't been tested against measurement."], "structure": {"cell": {"a": 4.418, "c": 10.304}, "sites": [["Sr", "2g", 0, 0.5, 0.2489], ["Au", "1a", 0, 0, 0], ["Au", "1b", 0.5, 0.5, 0], ["Au", "2g", 0, 0.5, 0.629], ["Zn", "1c", 0.5, 0.5, 0.5], ["Si", "1d", 0, 0, 0.5], ["Si", "2g", 0, 0.5, 0.8702]], "relaxed_in": "r²SCAN", "starting_structure": "a calculated one from the Alexandria database"}, "values": {"unscreened_plasma_energy_of_free_electrons_eV": 5.13, "least_unscreened_plasma_energy_over_polarisations_eV": 4.88, "polarisation_of_plasmon_and_onset": "none, as they are those of the mean ε", "lowest_plasmon_eV": 13.28, "interband_onset_eV": null, "reflectance_percent": {"450 nm": 58, "550 nm": 55, "633 nm": 55, "650 nm": 54}, "permittivity_at_633_nm": {"ε1": -1.7, "ε2": 17}, "dip_in_reflectance": {"wavelength_nm": 690, "reflectance_percent": 53}, "interband_ε2": {"0.5 eV": 43, "0.75 eV": 29, "1 eV": 22, "1.25 eV": 18, "1.5 eV": 16, "2 eV": 16, "3 eV": 7.9, "5 eV": 6.2}, "plasmonic_quality_−ε1/ε2_at_633_nm": 0.1, "colour_CIELAB": {"L*": 79, "a*": -1, "b*": -1, "C*": 1}, "sunlight_absorbed_by_an_opaque_piece_percent": 38, "daylight_through_a_10_nm_film_percent": 28, "width_of_hyperbolic_range_eV": 0.0, "absorption_of_a_small_sphere_in_water_um2_per_um3": {"400 to 700 nm": 23, "700 to 1350 nm": 6.9}, "mean_interband_ε2_from_800_to_2500_nm": 24}, "ground_state": {"method": "r²SCAN", "program": "dft", "energy_above_hull_meV_per_atom": 6, "magnetic_order": "none"}, "notes_on_the_results": {"notes": ["The free electrons' plasma energy is 5.13 eV (5.3 across c and 4.9 along c). The mean ε₁ first rises through zero at 4.58 eV, but with an ε₂ of 5.3 that is too damped to count as a plasmon. The lowest zero that is sharp, or has little loss, is the plasmon at 13.28 eV. By axis, the lowest plasmons are: none under 8 eV (a zero at 1.73 eV is too damped) across c and 3.01 eV along c.", "The mean ε₂ of the transitions between bands is already over 1 at 0.3 eV, the lowest energy that is looked at, so no onset is given. A clear window, in which it stays under 1 just above the plasmon, is looked for only where the plasmon lies under 5 eV.", "At 633 nm, by axis, ε is 1.8 + 18i across c and −8.7 + 13i along c. Depending on the polarisation, it reflects 51% across c and 63% along c, a contrast of 13 points by the unrounded values.", "The absorption of a small sphere of it in water has no strong, clear peak between 0.5 and 5 eV, but rises to 62 μm² per μm³ by 5 eV. The sphere's plasmon needs ε₁ near −3.5 and a small ε₂.", "From 3.01 eV to 4.70 eV, ε₁ is negative for one polarisation and positive for another, and that is the widest of several such stretches. But to count as hyperbolic it has to be larger in size than ε₂ in both, and no such range is 0.05 eV wide. Within that stretch it comes nearest at 3.20 eV, where ε is −3.9 + 9.2i across c and 1.6 + 5.5i along c."]}, "run_times": {"this_property": ["r²SCAN single point with independent-particle optics (10 atoms, 294 k-points, 147-point k-mesh for the optics, 131 bands, k·p interpolation between the k-points): 82 s on 4 vCPUs (AMD EPYC)."]}}